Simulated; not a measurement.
{"formula": "La2Ni3PdGa4", "space_group": "P-4m2", "property": "electric field gradients and quadrupole couplings", "method": {"name": "r²SCAN", "program": "our DFT code", "known_error": "In our tests on 74 crystals, 83 quadrupole couplings of various elements lay typically 10% from the measured ones, and within 25% four times in five, though small ones can be far off."}, "notes": ["The gradients are for atoms at rest. Vzz is the tensor's principal value of largest size. A coupling is the size of eQVzz/h, for the isotope's tabulated quadrupole moment Q (Stone, IAEA, INDC(NDS)-0833, 2021). A site's number counts its element's sites in the structure's order.", "The gradient at Pd is what is left of large parts that cancel. In our repeats of gradients over 0.3 × 10²¹ V/m² that passed our other checks, our DFT code's and VASP's sizes differed by over a quarter at 3 of 36 sites of Pd and 12 of 55 of Pt."], "caution": "Some of these results are doubtful; see the notes after them.", "values": {"sites": {"La": {"Vzz_1e21_V_per_m2": -2.5, "asymmetry": 0.9, "isotope": "139La", "quadrupole_coupling_size_MHz": 12.5, "highest_NQR_line_MHz": 2.43}, "Ni1": {"Vzz_1e21_V_per_m2": 0.8, "asymmetry": 0.0, "isotope": "61Ni", "quadrupole_coupling_size_MHz": 3.12, "highest_NQR_line_MHz": 1.56}, "Ni2": {"Vzz_1e21_V_per_m2": -1.47, "asymmetry": 0.08, "isotope": "61Ni", "quadrupole_coupling_size_MHz": 5.75, "highest_NQR_line_MHz": 2.88}, "Pd": {"Vzz_1e21_V_per_m2": 9.1, "asymmetry": 0.0, "isotope": "105Pd", "quadrupole_coupling_size_MHz": 145, "highest_NQR_line_MHz": 43.6}, "Ga1": {"Vzz_1e21_V_per_m2": -2.15, "asymmetry": 0.0, "Vzz_axis": "along c", "isotope": "69Ga", "quadrupole_coupling_size_MHz": 8.87, "highest_NQR_line_MHz": 4.44}, "Ga2": {"Vzz_1e21_V_per_m2": -2.2, "asymmetry": 0.0, "Vzz_axis": "along c", "isotope": "69Ga", "quadrupole_coupling_size_MHz": 9.1, "highest_NQR_line_MHz": 4.55}, "Ga3": {"Vzz_1e21_V_per_m2": -2.83, "asymmetry": 0.45, "Vzz_axis": "along c (towards a neighbouring Ni)", "isotope": "69Ga", "quadrupole_coupling_size_MHz": 11.7, "highest_NQR_line_MHz": 6.03}}}, "structure": {"cell": {"a": 4.27, "c": 9.803}, "sites": [["La", "2g", 0, 0.5, 0.2528], ["Ni", "1a", 0, 0, 0], ["Ni", "2g", 0, 0.5, 0.6249], ["Pd", "1b", 0.5, 0.5, 0], ["Ga", "1c", 0.5, 0.5, 0.5], ["Ga", "1d", 0, 0, 0.5], ["Ga", "2g", 0, 0.5, 0.8699]], "relaxed_in": "r²SCAN", "starting_structure": "a calculated one from the Alexandria database"}, "ground_state": {"method": "r²SCAN", "program": "our DFT code", "energy_above_hull_meV_per_atom": 20, "magnetic_order": "none"}, "notes_on_the_results": {"notes": ["By Löwdin's projections, Ga1's p orbital along the axis of Vzz holds 0.82 electrons, and the two across it 0.75 each on average; Ga2's p orbital along the axis of Vzz holds 0.82 electrons, and the two across it 0.75 each on average; Ga3's p orbital along the axis of Vzz holds 0.84 electrons, and the two across it 0.79 each on average. These counts move charge from anions to cations, so they compare only between sites with like neighbours, and to about 0.03 electron. In our tests an imbalance of under 0.2 electron followed the gradient poorly.", "The gradient at Ni1 and Ni2 is less sure than the known error says. In our repeats of gradients over 0.3 × 10²¹ V/m² that passed our other checks, our DFT code's and VASP's sizes differed by over a quarter at 17 of 48 sites of Ni and 12 of 44 of Ir, against 4% of all others.", "At La, Ni1, Ni2 and Pd, a coarser mesh of k-points may change the gradient by up to a quarter, or by 0.04 × 10²¹ V/m² where it is small.", "Where the asymmetry is near 1, Vzz's sign and axis say little."]}, "run_times": {"this_property": ["Our DFT code, r²SCAN single point with electric field gradients (10 atoms, 2,250 k-points): 32 s on 16 vCPUs (AMD EPYC).", "Our DFT code, r²SCAN single point with electric field gradients (10 atoms, 1,024 k-points): 53 s on 4 vCPUs (AMD EPYC).", "Our DFT code, r²SCAN single point (10 atoms, 486 k-points): 50 s on 4 vCPUs (AMD EPYC).", "Together these used 15 vCPU-minutes."]}}